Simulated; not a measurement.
{"formula": "Tl4Ce3YS8", "space_group": "R-3m", "property": "a calculation that gave no result", "of": {"calculation": "harmonic phonons", "settings": {"functional": "r2SCAN", "listed": true}}, "method": {"name": "harmonic phonons, for the crystal as relaxed in r²SCAN+rVV10", "program": "dft"}, "notes": ["The remaining notes are on the crystal's structure and ground state.", "r²SCAN leaves the 4f electron of trivalent Ce at the Fermi level, which can make an insulator a metal. A partly filled 4f shell has several states in r²SCAN, and a calculation can end in one that is up to 0.1 eV per atom above the lowest.", "With spin–orbit coupling a gap in r²SCAN+rVV10 is usually too narrow, so it needn't be nearer the real one than the gap without.", "r²SCAN+rVV10 can choose the wrong magnetic order, or give one to a crystal that really has none."], "caution": "The crystal's structure or ground state is in some doubt; see the notes after the results.", "structure": {"cell": {"a": 8.291, "c": 22.204}, "sites": [["Tl", "3a", 0, 0, 0], ["Tl", "9e", 0.5, 0, 0], ["Ce", "9d", 0.5, 0, 0.5], ["Y", "3b", 0, 0, 0.5], ["S", "6c", 0, 0, 0.2359], ["S", "18h", 0.1622, 0.8378, 0.5679]], "relaxed_in": "r²SCAN+rVV10", "starting_structure": "a calculated one from the Alexandria database"}, "ground_state": {"method": "r²SCAN+rVV10", "program": "dft", "energy_above_hull_meV_per_atom": 4, "magnetic_order": "ferromagnetic", "kind_of_order_is_decided_in_this_method": false}, "notes_on_the_results": {"notes": ["It was stopped before it finished.", "The remaining notes are on the crystal's structure and ground state.", "The magnetic order is undecided, since the lowest states are too close to rank with confidence.", "Beside the open 4f shell of trivalent Ce, the gap in r²SCAN+rVV10 usually opens at the 4f levels, and one of this size was typically a third of HSE06's in our tests."]}, "run_times": {"this_calculation": ["r²SCAN+rVV10 single point, 37 runs (spin-polarised): from 2.6 min (16 atoms, 128 k-points) to 70 min (32 atoms, 64 k-points) on 16 vCPUs, summing to 20 h.", "r²SCAN+rVV10 single point, 4 runs (32 atoms, 64 k-points, spin-polarised): 18 to 35 min each on 32 vCPUs (Intel Xeon), summing to 1.9 h.", "r²SCAN+rVV10 single point, with its SCF unconverged, 36 runs (32 atoms, 64 k-points, spin-polarised): 33 min to 2.3 h each on 16 vCPUs, summing to 45 h.", "r²SCAN+rVV10 single point, stopped by an error (32 atoms, 64 k-points, spin-polarised): 60 min on 16 vCPUs (Intel Xeon).", "PBEsol+U single point, 4 runs (16 atoms, spin-polarised): from 14 s (16 k-points, light settings) to 1.7 min (25 k-points) on 4 vCPUs (Intel Xeon), summing to 2.9 min.", "PBEsol+U search for the lowest filling of the orbitals, 2 runs (16 atoms, 9 k-points, spin-polarised, light settings): 16 to 35 s each on 4 vCPUs (Intel Xeon).", "PBEsol+U relaxation (16 atoms, 25 k-points, spin-polarised, 6 steps): 2.4 min on 4 vCPUs (Intel Xeon).", "PBEsol+U relaxation (16 atoms, 108 k-points, spin-polarised, 2 steps): 79 s on 16 vCPUs (Intel Xeon).", "PBEsol+U single point with band energies, 2 runs (16 atoms, 108 k-points, spin-polarised): 19 s (bands at 36 k-points) and 32 s (bands at 13 k-points) on 16 vCPUs.", "PBEsol+U DFPT permittivity and Born charges with their ground state (16 atoms, 4×4×4 k-mesh, 6×6×6 k-mesh for the field's response in a reduced basis, spin-polarised): 5.6 min on 16 vCPUs (Intel Xeon).", "Together these used 1123 vCPU-hours."]}}